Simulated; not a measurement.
{"formula": "Sr2Si5N8", "space_group": "Pmn2_1", "property": "vacancy", "of": {"defect": "Sr vacancy", "site": ["Sr", "2a", 0, 0.1285, 0.3682], "charge": 0}, "method": {"name": "r²SCAN supercell, relaxed in a fixed cell", "program": "dft", "known_error": "In 25 pure metals the vacancy's energy was 0.3 eV from the measured one on average and up to 1.1 eV off, and five vacancies other than O's in compounds with a gap were 0.2 to 1.1 eV too low; no alloy or metallic compound was checked, and of magnetic compounds only two oxides, whose O vacancies were 0.3 and 0.9 eV too high."}, "notes": ["It is in a supercell of 120 atoms that repeats every 11.6 Å.", "In the compound the chemical potential of Sr is at most its element's, and wherever it is lower, the vacancy costs less by as much.", "Only the neutral defect was calculated, though in a crystal with a gap a charged one may cost less.", "An element's sites are numbered in the order in which the structure lists them.", "The remaining notes are on the crystal's structure and ground state.", "The gap in r²SCAN is typically 20 to 30% too narrow, by our tests."], "caution": "Some of these results are doubtful; see the notes after them.", "structure": {"cell": {"a": 5.707, "b": 6.834, "c": 9.331}, "sites": [["Sr", "2a", 0, 0.117, 0], ["Sr", "2a", 0, 0.1285, 0.3682], ["Si", "2a", 0, 0.5801, 0.9071], ["Si", "2a", 0, 0.5982, 0.4663], ["Si", "2a", 0, 0.9453, 0.6907], ["Si", "4b", 0.2482, 0.6672, 0.1854], ["N", "2a", 0, 0.414, 0.5951], ["N", "2a", 0, 0.5746, 0.0965], ["N", "2a", 0, 0.8093, 0.8462], ["N", "2a", 0, 0.8255, 0.5299], ["N", "4b", 0.2473, 0.0872, 0.6964], ["N", "4b", 0.2494, 0.5559, 0.3573]], "relaxed_in": "r²SCAN", "starting_structure": "a calculated one from the Materials Project"}, "values": {"formation_energy_with_its_atom_put_in_its_element_eV": 5.96, "the_same_with_no_atom_moved_eV": 7.38, "element_as": "fcc Sr (space group Fm-3m, ferromagnetic in r²SCAN, unlike the real metal; the moments lower that metal by about 8 meV per Sr atom)", "change_of_net_moment_muB": null}, "ground_state": {"method": "r²SCAN", "program": "dft", "energy_above_hull_meV_per_atom": 0, "magnetic_order": "none"}, "notes_on_the_results": {"notes": ["Of the sites that DFT relaxed, the cheapest is Sr2.", "Relaxing moves the nearest atoms: 6 N by 0.03 to 0.22 Å outwards.", "It has no moment. A state with 0.1 μB lies 0.06 eV lower in this cell. It was set aside, since it lies higher once each has its estimated correction for band filling. That estimate is rough for such a vacancy, so its moment is unsure. The crystal's gap in r²SCAN is 3.73 eV, and the vacancy leaves 2.0 holes in the valence band or near it. Electrons or holes crowd the band of so small a cell, and an estimate of that, 0.23 eV, has been taken off the energy. Even so, the vacancy's energy can lie 0.5 eV from a lone one's.", "Many real oxides, nitrides and halides trap a hole on one or two anions beside a cation's vacancy, and a functional without exact exchange tends to spread it. So such a vacancy's empty levels may lie much deeper in the gap, and nothing here shows that it is a shallow acceptor.", "A learned potential (PET-OMat) gave DFT its first guesses, and found no other low minimum by pushing the atoms around this vacancy. From the undistorted crystal, DFT reached the same energy. Eight further starting structures for DFT had a new bond between two of the vacancy's anions. Those gave no clearly lower form. Also relaxed: Sr1 from a starting structure with bonded anions, 0.04 eV higher (its largest move is Sr's 0.46 Å); Sr1 from its first guess, 0.08 eV higher, but 0.07 eV lower without our estimates for crowded bands (its largest move is Sr's 0.44 Å); Sr1 from a starting structure with bonded anions, 1.04 eV higher (its largest move is N's 0.70 Å and its shortest new contact is N–N at 1.71 Å)."]}, "run_times": {"this_property": ["The learned potential PET-OMat, relaxations of a supercell with a vacancy (119 atoms, 2 defect positions): 3.8 min on 16 vCPUs (AMD EPYC).", "r²SCAN relaxation in a fixed cell, 24 runs (4 k-points): from 31 s (119 atoms, 5 steps) to 2.1 min (119 atoms, spin-polarised, 7 steps) on 16 vCPUs, summing to 28 min.", "r²SCAN single point, 35 runs (119 atoms): from 22 s (4 k-points) to 2.1 min (16 k-points, spin-polarised) on 16 vCPUs (AMD EPYC), summing to 31 min.", "r²SCAN single point, 2 runs (30 atoms): 16 s (16 k-points) and 30 s (64 k-points) on 4 vCPUs (AMD EPYC).", "Together these used 17 vCPU-hours.", "Its runs, timed or not, include those on the perfect crystal, but not any shared ones behind its element's energy."]}}